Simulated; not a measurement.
{"formula": "Gd6C3Cl5", "space_group": "C2/m", "property": "optical response and colour of a metal", "method": {"name": "r²SCAN", "program": "dft", "known_error": "In our tests on 21 metals, its reflectance near 633 nm missed the measured one by 4 percentage points in the median, but by 19 to 28 in copper, TiN and AuAl₂, and in an earlier test by 38 in VN."}, "notes": ["The spectrum is that of independent particles, without local fields or spin–orbit coupling. The free electrons' damping isn't calculated, but taken as 0.1 eV. The transitions between bands are smeared by 0.1 eV, and their lifetimes, which would smooth peaks and dips, are left out.", "A reflectance is a flat surface's at normal incidence, and the colour is that of its mirror reflection in daylight. They and ε are means over polarisations. The film is free-standing and has that mean ε, and the sunlight is AM1.5G. The sphere is far smaller than the wavelength, and a value for a range is a mean over photon energy.", "The lowest plasmon is taken as the first energy at which ε₁ rises through zero with an ε₂ under 2, or under 5 if that zero is sharp. The strongest peak of energy loss can lie far higher.", "The remaining notes are on the crystal's structure and ground state.", "Without a U, r²SCAN can turn an insulating oxide or halide with moments into a metal.", "r²SCAN can choose the wrong magnetic order in a metal."], "caution": "The crystal's structure or ground state is in some doubt; see the notes after the results.", "values": {"unscreened_plasma_energy_of_free_electrons_eV": 1.51, "least_unscreened_plasma_energy_over_polarisations_eV": 0.2, "polarisation_of_plasmon_and_onset": "in the direction in which the crystal conducts best", "lowest_plasmon_eV": 0.9, "interband_onset_eV": 1.09, "width_of_clear_window_above_plasmon_eV": 0.18, "reflectance_percent": {"450 nm": 20, "550 nm": 22, "633 nm": 22, "650 nm": 23}, "permittivity_at_633_nm": {"ε1": 5.5, "ε2": 4.1}, "interband_ε2": {"0.5 eV": 4.7, "0.75 eV": 11, "1 eV": 3.6, "1.25 eV": 2.1, "1.5 eV": 3.2, "2 eV": 4.0, "3 eV": 3.7, "5 eV": 4.0}, "colour_CIELAB": {"L*": 54, "a*": -1, "b*": 3, "C*": 3}, "sunlight_absorbed_by_an_opaque_piece_percent": 74, "daylight_through_a_10_nm_film_percent": 65, "width_of_hyperbolic_range_eV": 0.52, "absorption_of_a_small_sphere_in_water_um2_per_um3": {"400 to 700 nm": 11, "700 to 1350 nm": 6.4}, "mean_interband_ε2_from_800_to_2500_nm": 5.4}, "structure": {"cell": {"a": 16.5, "b": 3.696, "c": 12.822, "beta": 127.56}, "sites": [["Gd", "4i", 0.072, 0, 0.7176], ["Gd", "4i", 0.1819, 0, 0.0439], ["Gd", "4i", 0.4556, 0, 0.8405], ["C", "2a", 0, 0, 0], ["C", "4i", 0.3761, 0, 0.1277], ["Cl", "2d", 0, 0.5, 0.5], ["Cl", "4i", 0.1242, 0, 0.3696], ["Cl", "4i", 0.2496, 0, 0.7445]], "relaxed_in": "r²SCAN", "starting_structure": "a measured one from the Crystallography Open Database"}, "ground_state": {"method": "r²SCAN", "program": "dft", "energy_above_hull_meV_per_atom": 0, "magnetic_order": "antiferromagnetic", "kind_of_order_is_decided_in_this_method": false}, "notes_on_the_results": {"notes": ["The free electrons' plasma energy is 1.51 eV (2.6 along b, 0.5 along a and 0.2 perpendicular to the ab plane). The plasmon is given for light polarised in the direction in which the crystal conducts best. With the transitions between bands, the lowest plasmon lies at 0.90 eV, where that polarisation's ε₁ rises through zero and ε₂, with the free electrons' part, is 1.3.", "Up to 8 eV, the mean ε₂ of the transitions between bands has local peaks of 11 at 0.7 eV and 4.1 at 3.3 eV. For light polarised in the direction in which the crystal conducts best, the ε₂ of the transitions between bands first reaches 1 at 1.09 eV. It stays under 1 from the plasmon up to 1.09 eV, which is a clear window of 0.18 eV.", "At 633 nm, depending on the polarisation, the reflectance runs from 18 to 27%, a contrast of 9 points.", "Between 0.5 and 5 eV, a small sphere of it in water absorbs with its most prominent peak at 0.77 eV, where its cross-section for each volume is 14 μm² per μm³ and ε is −3.2 + 2.1i for the polarisation that absorbs most. By 5 eV that cross-section has risen further, to 28. The sphere's plasmon needs ε₁ near −3.5 and a small ε₂.", "From 0.3 eV, the lowest energy that is looked at, to 0.82 eV the crystal is hyperbolic: ε₁ is negative for one polarisation and positive for another, and in both larger in size than ε₂. The loss matters least at 0.48 eV, where ε is −20 + 5.8i along b and 8.6 + 0.97i nearly perpendicular to the ab plane. Its upper end is set by the negative ε₁, and just beyond it ε is −1.6 + 1.7i along b.", "These are the figures of the magnetic order that is given, and can change much with that order. The plasma energy and colour can be far off if the moments are false. Its free electrons move almost only along one direction. Such a metal often opens a gap by a Peierls distortion, which needs a larger cell or less symmetry than the relaxation allows. r²SCAN misplaces the f levels of Gd, so the transitions from or to them are unreliable.", "The remaining notes are on the crystal's structure and ground state.", "The magnetic order is undecided, since the lowest states are too close to rank with confidence."]}, "run_times": {"this_property": ["r²SCAN single point with independent-particle optics (28 atoms, 160 k-points, 318 empty bands, spin-polarised): 12 h on 32 vCPUs (AMD EPYC)."]}}